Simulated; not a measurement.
{"formula": "Sn(PF6)F", "space_group": "P1", "property": "Seebeck coefficient against doping and temperature", "of": {"carriers": "electrons"}, "method": {"name": "Boltzmann equation at a constant relaxation time, on r²SCAN's bands with spin–orbit coupling and without rVV10", "program": "The DFT code and BoltzTraP2 26.3.1", "known_error": "In our only tests with gaps over 1 eV in r²SCAN, on three oxides and TiCoSb, whose gaps reach 2.2 eV, it fell short of all 14 measured coefficients, typically by a third."}, "notes": ["BoltzTraP2 interpolated the bands from 246 k-points that symmetry leaves distinct, and misses further points near the edges by about 1 meV.", "Each mass is that of one parabolic band with as many electrons and the same conductivity or Seebeck coefficient.", "The values without an axis are for grains of all orientations side by side. In so low a symmetry the axes are the conductivity's principal ones, which are found anew at each doping and temperature.", "While one sign of carrier conducts, the coefficient depends on how the relaxation time changes with energy, and not on its length. The second set of values has scattering in proportion to the density of states, which in doped crystals missed measurements by more, nearly always falling short, and sometimes had the wrong sign.", "The highest power factor is sought among the dopings of 10¹⁷ to 10²¹ per cm³ that give the coefficient the carriers' own sign, and leave the Fermi level within 0.5 eV of the gap.", "Doping only moves the Fermi level in the static crystal's bands, which is crude at 10²¹ per cm³. Phonon drag and polarons are left out, and whether the crystal can be so doped or so heated isn't calculated.", "The remaining notes are on the crystal's structure and ground state.", "The gap of a halide in r²SCAN+rVV10 is typically 25 to 35% too narrow, by our tests."], "structure": {"cell": {"a": 4.697, "b": 6.998, "c": 7.218, "alpha": 105.32, "beta": 103.42, "gamma": 90.5}, "sites": [["Sn", "1a", 0, 0, 0], ["Sn", "1a", 0.3491, 0.6933, 0.597], ["P", "1a", 0.5954, 0.5394, 0.0864], ["P", "1a", 0.887, 0.158, 0.5167], ["F", "1a", 0.0279, 0.9495, 0.4279], ["F", "1a", 0.0847, 0.1621, 0.7375], ["F", "1a", 0.1533, 0.2774, 0.4795], ["F", "1a", 0.3365, 0.4197, 0.1269], ["F", "1a", 0.3923, 0.5331, 0.8649], ["F", "1a", 0.4656, 0.7466, 0.1751], ["F", "1a", 0.5396, 0.9243, 0.868], ["F", "1a", 0.627, 0.0338, 0.5547], ["F", "1a", 0.6955, 0.1438, 0.2962], ["F", "1a", 0.7233, 0.3342, 0.9894], ["F", "1a", 0.7583, 0.3624, 0.6064], ["F", "1a", 0.8007, 0.5497, 0.301], ["F", "1a", 0.8573, 0.6612, 0.0399], ["F", "1a", 0.986, 0.7701, 0.7274]], "relaxed_in": "r²SCAN+rVV10", "starting_structure": "a guess, made by putting other elements into another crystal's structure, and relaxing or resizing it with learned potentials"}, "values": {"net_doping_per_cm3": [1e+18, 1e+19, 1e+20, 1e+21], "seebeck_coefficient_microvolt_per_K": {"300 K": [-568, -371, -184, -57], "600 K": [-665, -467, -274, -109], "900 K": [-724, -526, -329, -147]}, "seebeck_coefficient_with_scattering_by_density_of_states_microvolt_per_K": {"300 K": [-514, -318, -135, 8], "600 K": [-599, -401, -207, -31], "900 K": [-655, -456, -260, -74]}, "seebeck_coefficient_by_axis_microvolt_per_K": {"best conducting": {"300 K": [-569, -372, -186, -58], "600 K": [-666, -468, -274, -108], "900 K": [-723, -525, -328, -145]}, "second": {"300 K": [-560, -363, -175, -59], "600 K": [-660, -462, -269, -115], "900 K": [-728, -530, -334, -158]}, "third": {"300 K": [-575, -378, -189, -52], "600 K": [-667, -469, -274, -106], "900 K": [-722, -524, -328, -144]}}, "conductivity_over_relaxation_time_1e18_per_ohm_m_s": {"300 K": [0.019, 0.19, 1.8, 14], "600 K": [0.015, 0.15, 1.4, 11], "900 K": [0.011, 0.11, 1.0, 8.2]}, "conductivity_over_relaxation_time_by_axis_1e18_per_ohm_m_s": {"best conducting": {"300 K": [0.037, 0.37, 3.7, 28], "600 K": [0.03, 0.3, 2.9, 22], "900 K": [0.022, 0.22, 2.1, 17]}, "second": {"300 K": [0.011, 0.11, 1.1, 6.9], "600 K": [0.0084, 0.083, 0.8, 5.7], "900 K": [0.006, 0.059, 0.58, 4.6]}, "third": {"300 K": [0.0075, 0.075, 0.75, 5.6], "600 K": [0.0062, 0.062, 0.6, 4.4], "900 K": [0.0045, 0.044, 0.43, 3.4]}}, "fermi_level_above_the_conduction_band_bottom_eV": {"300 K": [-0.11, -0.05, 0.02, 0.16], "600 K": [-0.28, -0.16, -0.03, 0.13], "900 K": [-0.48, -0.3, -0.12, 0.08]}, "conductivity_mass_in_electron_masses": {"300 K": [1.5, 1.5, 1.5, 2.1], "600 K": [1.9, 1.9, 2.0, 2.6], "900 K": [2.6, 2.6, 2.7, 3.4]}, "seebeck_mass_in_electron_masses": {"300 K": [1.8, 1.8, 1.8, 1.9], "600 K": [1.9, 1.9, 1.9, 2.0], "900 K": [2.0, 2.0, 2.0, 2.0]}, "highest_power_factor_over_relaxation_time_1e10_W_per_m_K2_s": {"300 K": 6.5, "600 K": 15, "900 K": 19}, "doping_at_that_power_factor_per_cm3": {"300 K": 2e+20, "600 K": 4e+20, "900 K": 6e+20}, "seebeck_coefficient_at_that_power_factor_microvolt_per_K": {"300 K": -138, "600 K": -162, "900 K": -181}, "gap_of_these_bands_eV": 5.4}, "ground_state": {"method": "r²SCAN+rVV10", "program": "dft", "energy_above_hull_meV_per_atom": 0, "magnetic_order": "none"}, "notes_on_the_results": {"notes": ["The bands have a gap of 5.40 eV, against a gap of 5.45 eV without spin–orbit coupling.", "Within 0.3 eV of their bottom, the conduction bands have minima at the zone-boundary point k = (0, 0.5, −0.5) (one valley), at a point near k = (0.42, 0.1, −0.3) (2 valleys, in one spin–orbit branch, 0.21 eV higher) and at the zone-boundary point k = (0.5, 0, 0) (one valley, in one spin–orbit branch, 0.24 eV higher). Here k is in the reciprocal axes of the conventional cell. Valleys with a barrier of under 15 meV between them count as one. Where the coupling parts the spins, a valley that is named for a point may lie beside it."]}, "run_times": {"this_property": ["r²SCAN single point (18 atoms, 45 k-points): 16 s on 4 vCPUs (AMD EPYC).", "r²SCAN single point (18 atoms, 200 k-points): 14 s on 16 vCPUs (AMD EPYC).", "r²SCAN single point with band energies, 3 runs (18 atoms, 45 k-points): from 6 s (bands at 30 k-points) to 20 s (bands at 170 k-points) on 16 vCPUs, summing to 37 s.", "r²SCAN+SOC single point with band energies, 2 runs (18 atoms, 45 k-points): 47 s (bands at 101 k-points) and 68 s (bands at 181 k-points) on 16 vCPUs (AMD EPYC).", "BoltzTraP2, band interpolation and Boltzmann transport (18 atoms, 12 bands, 246 irreducible k-points): 5 s on 4 vCPUs (AMD EPYC).", "BoltzTraP2, band interpolation and search for valleys (18 atoms, 12 bands, 246 irreducible k-points): 3 s on 4 vCPUs (AMD EPYC).", "Together these used 46 vCPU-minutes."]}}